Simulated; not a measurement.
{"formula": "Fe3B7O14", "space_group": "Cc", "property": "relaxed structure and formation energy", "method": {"name": "r²SCAN+U (U = 2.5 eV on Fe)", "program": "dft", "known_error": "On oxides and halides with a U in our tests, it missed measured formation enthalpies by 0.03 eV per atom and volumes by 1% on average. Its competing phases and elements may have used any of our builds. Put on one zero, their energies agreed within 0.13 meV per atom in nine of ten, but about one magnetic run in fifty ended in another state."}, "notes": ["A learned potential took the relaxation's first steps, and DFT finished it. No distortion of lower symmetry was looked for, except any that an order of spins or orbitals brings, so the crystal may be unstable against one.", "The hull is built from a list of measured and predicted phases of these elements, in the same method. Most of those were relaxed by a learned potential and then loosely by DFT, which in a few left the potential's cell as it was.", "The energies of the metals with a U, and of O₂, F₂ and Cl₂, each have a shift that is fitted to measured formation enthalpies.", "A label such as Fe1 counts that element's sites, in the structure's order.", "The formation energy is relative to Fe's fitted energy, α-rhombohedral B and O₂'s fitted energy.", "In our tests on oxides, the gap in r²SCAN with a U missed measured ones by 0.5 eV on average, and was about as often too wide as too narrow.", "r²SCAN+U can choose the wrong magnetic order, or give one to a crystal that really has none.", "With a U, an order of the d orbitals can distort a crystal far more than it really does."], "caution": "Some of these results are doubtful; see the notes after them.", "structure": {"cell": {"a": 14.727, "b": 8.488, "c": 8.597, "beta": 125.33}, "sites": [["Fe", "4a", 0, 0.0562, 0], ["Fe", "4a", 0.0004, 0.4402, 0.0105], ["Fe", "4a", 0.3102, 0.2516, 0.5114], ["B", "4a", 0.0102, 0.2532, 0.7166], ["B", "4a", 0.1507, 0.2486, 0.6515], ["B", "4a", 0.185, 0.2518, 0.0563], ["B", "4a", 0.2545, 0.0016, 0.7184], ["B", "4a", 0.2553, 0.492, 0.7172], ["B", "4a", 0.3361, 0.0962, 0.0549], ["B", "4a", 0.3364, 0.4026, 0.0518], ["O", "4a", 0.0714, 0.3323, 0.6506], ["O", "4a", 0.082, 0.1743, 0.9032], ["O", "4a", 0.1457, 0.0865, 0.6447], ["O", "4a", 0.1627, 0.4115, 0.0766], ["O", "4a", 0.2317, 0.163, 0.2306], ["O", "4a", 0.2315, 0.3256, 0.6499], ["O", "4a", 0.2696, 0.251, 0.0059], ["O", "4a", 0.2746, 0.485, 0.4016], ["O", "4a", 0.2794, 0.0273, 0.58], ["O", "4a", 0.3472, 0.0566, 0.9037], ["O", "4a", 0.359, 0.4662, 0.2321], ["O", "4a", 0.4407, 0.3707, 0.0769], ["O", "4a", 0.445, 0.1271, 0.23], ["O", "4a", 0.4658, 0.2666, 0.5798]], "relaxed_in": "r²SCAN+U (U = 2.5 eV on Fe)", "before_relaxation": {"source": "a guess, made by putting other elements into another crystal's structure, and relaxing or resizing it with learned potentials", "space_group": "R3c", "cell": {"a": 8.55, "c": 21.115}, "sites": [["Fe", "18b", 0.074, 0.5363, 0], ["B", "6a", 0, 0, 0.1169], ["B", "18b", 0.0083, 0.502, 0.7611], ["B", "18b", 0.101, 0.2038, 0.9816], ["O", "6a", 0, 0, 0.3122], ["O", "6a", 0, 0, 0.4974], ["O", "18b", 0.0231, 0.2273, 0.4236], ["O", "18b", 0.0299, 0.4426, 0.1994], ["O", "18b", 0.068, 0.3746, 0.6398], ["O", "18b", 0.162, 0.0034, 0.1185]]}}, "values": {"formation_energy_eV_per_atom": -2.393, "energy_above_hull_meV_per_atom": 0, "band_gap_eV": 1.11, "gap_is_direct": false, "least_direct_gap_eV": 2.08, "density_g_per_cm3": 3.54, "volume_Å3_per_atom": 9.13, "magnetic_order": "ferrimagnetic", "kind_of_order_is_decided_in_this_method": true, "net_moment_μB_per_formula_unit": 3.0, "dimensions_of_bonding": 3, "is_polar": true, "nearest_neighbours_Å": {"B–O": 1.36, "Fe–O": 1.84}, "neighbours": {"Fe1": "5 O at 1.84 to 2.13 Å", "Fe2 and Fe3": "5 O at 2.01 to 2.19 Å [more O from 2.88 Å]", "B1, B3, B4, B5, B6 and B7": "4 O at 1.43 to 1.54 Å", "B2": "3 O (2 at 1.36 and 1 at 1.38 Å)", "O1, O2, O3, O4, O5, O6, O8, O9, O10, O11, O12 and O13": "2 B at 1.36 to 1.52 Å (113 to 123° apart) and 1 Fe at 2.03 to 2.19 Å", "O7": "3 B (1 at 1.53 and 2 at 1.54 Å)", "O14": "3 Fe (1 at 1.84 and 2 at 2.01 Å)"}, "shortest_distances_of_other_pairs_Å": {"Fe–Fe": 3.24}, "lowest_mixture_of_other_formulas": [{"formula": "Fe4B6O13", "space_group": "I-42m", "share_of_atoms": 0.479, "formation_energy_eV_per_atom": -2.291, "structure_is_by_analogy": true}, {"formula": "B2O3", "space_group": "P3_121", "share_of_atoms": 0.312, "formation_energy_eV_per_atom": -2.632, "structure_is_from": "the Materials Project"}, {"formula": "FeBO3", "space_group": "R-3c", "share_of_atoms": 0.208, "formation_energy_eV_per_atom": -2.195, "structure_is_from": "the Materials Project"}], "energy_above_that_mixture_meV_per_atom": -15}, "notes_on_the_results": {"notes": ["The crystal's relaxation began in space group R3c with 48 atoms in the primitive cell, and didn't keep that symmetry.", "Through its 5 O, each Fe shares corners with 2 Fe (Fe–O–Fe 107 to 117°) and 8 B. Through its 3 to 4 O, each B shares corners with 3 to 4 Fe and 3 to 5 B (B–O–B 113 to 123°).", "No other structure of this formula was found to lie lower.", "Against the structure on which the magnetic orders were first compared, the lowest one's relaxation shifts atoms by up to 0.16 Å.", "Occupations of the d shells' natural orbitals, out of 1 for each spin, with U = 2.5 eV on Fe: Fe3, majority 1.00 × 3, 0.99 × 2 and minority 0.99, 0.10, 0.07, 0.05, 0.04; Fe2, majority 1.00 × 3, 0.99 × 2 and minority 0.99, 0.10, 0.06, 0.05, 0.04; Fe1, majority 1.00 × 2, 0.99 × 3 and minority 0.25, 0.20, 0.17, 0.15, 0.03.", "The electrons with a U may settle in several states, and this is the lowest that a search found in this cell. The orbitals with a U have less symmetry than the starting structure, and the atoms were free to follow.", "The band gap runs from the top of the valence bands at Γ in the minority spin to the bottom of the conduction bands at the zone-boundary point k = (1, 0, 0) in the other. The least direct gap within one spin lies at Γ. Here k is in the reciprocal axes of the conventional cell."]}, "run_times": {"relaxation_and_ground_state": ["The learned potential PET-OMat, first guess at the structure, which DFT may not use (48 atoms): 19 s on 4 vCPUs (AMD EPYC).", "r²SCAN+U single point, 66 runs: from 13 s (48 atoms, 48 k-points, light settings) to 4.9 min (48 atoms, 108 k-points, spin-polarised) on 16 vCPUs, summing to 82 min.", "r²SCAN+U search for the lowest filling of the orbitals, 3 runs (48 atoms, spin-polarised, light settings): from 1.8 min (9 k-points) to 18 min (6 k-points) on 4 vCPUs (AMD EPYC), summing to 29 min.", "r²SCAN+U relaxation, 8 runs (spin-polarised): from 68 s (48 atoms, 3×3×3 k-mesh, 7 steps) to 11 min (96 atoms, 48 k-points, 9 steps) on 16 vCPUs (AMD EPYC), summing to 31 min.", "r²SCAN+U single point with band energies, 2 runs (48 atoms, 108 k-points, spin-polarised): 1.7 min (bands at 41 k-points) and 2.2 min (bands at 74 k-points) on 16 vCPUs (AMD EPYC).", "Together these used 33 vCPU-hours."]}}